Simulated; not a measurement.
{"material": "amorphous Ge₃₆Sn₅Te₅₉", "family": "selector and phase-change alloys", "design": {"base": "Te", "second": "Ge", "second_percent": 36, "third": "Sn", "third_percent": 5, "fourth": null, "fourth_percent": 0}, "nominal_atomic_percent": {"Ge": 36.0, "Sn": 5.0, "Te": 59.0}, "method": "One cell of this glass, which learned potentials quenched from the melt and DFT then relaxed. One cell's values scatter about the glass's. The melts were cooled under a load, which was chosen to bring six trial glasses near their measured densities. So fast a quench leaves more disorder than a real glass has, and the composition may really crystallise or unmix. VASP then calculated the cells in r²SCAN+rVV10 at one k-point, without spin. A cell counts as relaxed if no force is over 0.15 eV/Å. A learned potential proposes how the ions follow a strain or a field, and directions in which it slides are pinned. That can leave one cell's modulus a fifth too high. The moduli are Voigt's averages, an upper bound. Neighbours are counted within 0.4 Å of the sum of their covalent radii but not across four-membered rings, and their means are over the atoms. The mean bond length averages each kind of bond's median. The formation energy is from the elements' crystals and molecules, whose runs had their own cutoff and k-meshes, with no correction. The electrons' responses are plain r²SCAN's. The spectrum is of independent electrons on a finer mesh, with the empty bands raised by HSE06's shift. Tauc's line is fitted where α is 100,000 to 400,000 per cm. The index is at 1550 nm, from that spectrum alone. The index leaves out the defects' absorption, below the Tauc gap or under 0.25 eV in r²SCAN. A nearly gapless cell's index can be a fifth from the others'.", "check_against_measurements": {"summary": "Against measurements on chalcogenide films and glasses, this method's mean error, and its root-mean-square error in a change, were: density 3% low and 4% (32 cases, and 1 with no value); Young's modulus 14% low and 20% (32 cases); index 7% high and 11% (18 cases); dielectric constant κ 4% high and 24% (8 cases, and 2 with no value); Tauc gap 22% low and 29% (27 cases). Over amorphous materials of all sorts, they were 1% high and 2% for 50 bond lengths, and 1% high and 13% for 53 coordination numbers. Between like materials the Tauc gap did no better than predicting no change. There were too few cases to judge dielectric constant κ. No formation energy or thermal conductivity was compared.", "properties": {"density": {"bar": "met", "least_change_taken_as_resolved": "10%"}, "Young's modulus": {"bar": "missed, with an error in a change of 20%, against a bar of 13% and 44% for predicting no change", "least_change_taken_as_resolved": "22%"}, "refractive index": {"bar": "missed, with an error in a change of 11%, against a bar of 3.5% and 22% for predicting no change", "least_change_taken_as_resolved": "13%"}, "mean bond length": {"bar": "missed, with an error in a change of 2.7% among films, against a bar of 2% and 22% for predicting no change", "least_change_taken_as_resolved": "4%"}, "mean coordination number": {"bar": "missed, with an error in a change of 13% (15% among films), against a bar of 10% and 69% for predicting no change", "least_change_taken_as_resolved": "17%"}}, "failed": {"Tauc gap, between like materials": "an error in a change of 29%, against a bar of 9% and 24% for predicting no change"}}, "atoms_in_the_cell": {"Ge": 36, "Sn": 5, "Te": 59}, "density_g_per_cm3": 5.507, "youngs_modulus_gpa": 20.192, "mean_coordination": 2.84, "mean_bond_length_angstrom": 2.761, "formation_energy_ev_per_atom": 0.019, "static_dielectric_constant": 29.638, "refractive_index": 4.822, "tauc_gap_ev": 0.367, "bulk_modulus_gpa": 19.002, "shear_modulus_gpa": 7.632, "electronic_dielectric_constant": 17.664, "hse06_gap_between_levels_at_gamma_ev": 0.589, "failures": [], "structure_from_the_learned_potential": {"cubic_cell_side_angstrom": 14.724, "positions_angstrom": {"Ge": [[8.989, 7.142, 6.395], [3.608, 8.544, 0.326], [0.784, 1.972, 12.27], [11.756, 10.617, 3.808], [5.772, 5.951, 7.781], [8.832, 9.859, 6.725], [8.084, 10.478, 2.264], [1.224, 11.188, 9.0], [5.308, 14.255, 5.171], [13.411, 13.605, 10.954], [7.349, 6.649, 0.326], [6.978, 12.03, 0.502], [9.506, 11.026, 10.076], [0.664, 10.508, 5.012], [12.676, 3.658, 2.763], [1.651, 7.721, 7.13], [11.501, 3.678, 7.064], [2.294, 3.865, 5.7], [2.778, 4.845, 9.481], [3.181, 0.452, 4.343], [7.294, 0.639, 13.532], [5.899, 5.861, 3.518], [2.555, 8.798, 11.297], [12.396, 0.187, 3.101], [13.685, 9.596, 11.796], [7.262, 12.788, 7.926], [7.051, 3.138, 13.37], [7.827, 9.134, 13.078], [5.956, 3.428, 4.8], [13.458, 5.158, 9.929], [9.871, 5.096, 9.918], [10.903, 13.055, 7.321], [4.188, 1.607, 11.763], [11.164, 11.291, 0.222], [14.549, 2.245, 5.467], [3.715, 11.821, 2.431]], "Sn": [[0.174, 6.873, 13.962], [3.707, 5.033, 13.425], [0.138, 11.795, 1.495], [10.776, 2.298, 14.327], [0.072, 6.934, 3.462]], "Te": [[14.579, 8.98, 9.417], [11.93, 1.062, 10.737], [2.888, 2.04, 14.011], [4.427, 11.438, 14.666], [10.163, 12.507, 2.497], [8.521, 5.572, 2.618], [9.153, 13.909, 9.313], [5.851, 4.18, 0.726], [9.271, 4.414, 13.259], [2.535, 10.853, 6.758], [9.82, 14.582, 13.318], [13.257, 3.477, 13.704], [9.474, 8.974, 0.462], [1.273, 5.258, 11.732], [4.683, 3.525, 7.235], [1.563, 0.21, 6.285], [13.82, 12.475, 4.27], [12.483, 5.453, 0.897], [7.301, 1.129, 4.788], [8.864, 4.303, 5.888], [12.213, 7.564, 12.542], [12.993, 5.023, 4.904], [3.605, 2.843, 3.425], [8.649, 12.525, 5.694], [12.002, 0.997, 5.699], [3.162, 11.425, 10.667], [1.009, 9.698, 13.542], [2.211, 6.004, 1.043], [0.488, 13.901, 12.875], [6.996, 10.312, 8.723], [14.304, 13.194, 8.562], [5.678, 3.714, 11.201], [2.132, 9.723, 2.954], [2.672, 6.444, 4.88], [13.575, 2.536, 8.959], [7.972, 11.831, 12.758], [5.696, 11.865, 4.127], [13.155, 13.891, 0.097], [11.134, 10.323, 8.018], [9.047, 3.012, 8.349], [2.282, 1.361, 10.065], [10.485, 2.17, 2.457], [5.817, 8.268, 1.936], [4.78, 7.849, 12.714], [11.554, 6.326, 8.17], [9.895, 7.661, 3.891], [11.945, 11.594, 11.788], [9.66, 8.322, 11.266], [6.298, 7.45, 5.676], [12.913, 9.584, 1.541], [2.446, 14.053, 2.119], [13.783, 8.604, 5.691], [14.628, 1.897, 2.685], [4.959, 13.976, 7.736], [7.619, 6.561, 9.627], [5.748, 14.264, 11.75], [6.768, 14.589, 1.206], [3.841, 7.353, 8.936], [0.593, 5.21, 7.897]]}}, "structure_relaxed_by_dft": {"cubic_cell_side_angstrom": 14.794, "positions_angstrom": {"Ge": [[9.042, 7.328, 6.379], [3.596, 8.641, 0.231], [0.84, 2.328, 12.263], [11.909, 10.566, 3.849], [5.736, 6.128, 7.715], [8.955, 10.083, 6.719], [8.14, 10.366, 2.306], [1.232, 11.218, 9.014], [5.297, 14.34, 5.193], [13.53, 13.63, 11.041], [7.472, 6.595, 0.318], [6.94, 11.978, 0.546], [9.619, 11.151, 10.124], [0.693, 10.471, 4.974], [12.624, 3.672, 2.861], [1.538, 7.638, 7.128], [11.494, 3.585, 7.126], [2.38, 3.835, 5.675], [2.843, 4.754, 9.466], [3.193, 0.503, 4.328], [7.335, 0.572, 13.592], [5.925, 6.027, 3.494], [2.58, 8.844, 11.317], [12.377, 0.157, 3.142], [13.722, 9.61, 11.852], [7.212, 12.945, 8.048], [7.254, 3.087, 13.475], [7.947, 9.113, 13.017], [6.094, 3.461, 4.733], [13.59, 5.228, 10.039], [9.7, 4.988, 9.987], [10.719, 13.513, 7.581], [4.258, 1.699, 11.858], [11.183, 11.338, 0.28], [14.564, 2.309, 5.518], [3.677, 11.853, 2.47]], "Sn": [[0.165, 6.809, 13.986], [3.869, 5.043, 13.574], [0.176, 11.781, 1.413], [11.059, 1.946, 14.317], [14.779, 6.874, 3.43]], "Te": [[14.545, 9.05, 9.425], [11.94, 0.926, 10.773], [2.9, 2.082, 14.071], [4.375, 11.487, 14.742], [10.168, 12.433, 2.591], [8.602, 5.696, 2.686], [8.906, 14.07, 9.67], [6.119, 4.069, 0.847], [9.57, 4.18, 13.358], [2.534, 10.825, 6.767], [9.768, 14.309, 13.373], [13.43, 3.531, 13.851], [9.57, 8.974, 0.378], [1.463, 5.267, 11.778], [4.864, 3.648, 7.227], [1.604, 0.409, 6.324], [13.964, 12.468, 4.188], [12.538, 5.429, 0.972], [7.336, 1.11, 4.849], [8.913, 4.387, 5.913], [12.236, 7.569, 12.571], [12.819, 5.186, 4.922], [3.656, 2.893, 3.39], [8.665, 12.768, 5.812], [12.176, 0.828, 5.825], [3.148, 11.48, 10.712], [1.009, 9.65, 13.549], [2.216, 6.107, 1.067], [0.449, 14.106, 13.004], [7.088, 10.399, 8.723], [14.462, 13.294, 8.628], [5.851, 3.745, 11.313], [2.134, 9.666, 2.899], [2.646, 6.446, 4.89], [13.668, 2.523, 9.169], [7.883, 11.809, 12.811], [5.717, 11.943, 4.128], [13.229, 13.933, 0.166], [11.271, 10.754, 7.972], [9.001, 2.924, 8.308], [2.359, 1.522, 10.113], [10.524, 2.116, 2.433], [5.86, 8.278, 1.795], [4.757, 7.956, 12.707], [11.559, 6.186, 8.357], [9.863, 7.946, 3.832], [11.988, 11.641, 11.907], [9.861, 8.424, 11.165], [6.374, 7.656, 5.647], [12.979, 9.595, 1.498], [2.358, 14.088, 2.173], [13.783, 8.637, 5.632], [14.575, 1.904, 2.726], [4.887, 14.098, 7.772], [7.528, 6.574, 9.578], [5.683, 14.341, 11.841], [6.762, 14.578, 1.18], [3.747, 7.413, 8.877], [0.561, 5.112, 7.937]]}}, "run_times": ["melt and quench on a learned NEP in LAMMPS, and an anneal on PET-MAD-S 1.6, 6 runs (100 atoms): 967 to 1,458 s each on 4 vCPUs (AMD EPYC).", "r²SCAN+rVV10 relaxation in VASP, 5 runs (100 atoms): 713 to 1,662 s each on 16 vCPUs (AMD EPYC).", "r²SCAN response to a field in VASP, with no result: 51 s on 16 vCPUs (Intel Xeon).", "r²SCAN+rVV10 elastic constants in VASP, 5 runs (100 atoms): 869 to 1,424 s each on 16 vCPUs (AMD EPYC).", "HSE06 levels in VASP, 3 runs (100 atoms): 170 to 241 s each on 16 vCPUs (AMD EPYC, Intel Xeon).", "r²SCAN optical spectrum in VASP, 3 runs (100 atoms): 288 to 615 s each on 16 vCPUs (AMD EPYC).", "r²SCAN response to a field in VASP, 2 runs (100 atoms): 3,245 to 3,403 s each on 16 vCPUs (AMD EPYC).", "r²SCAN+rVV10 force constants in VASP, 2 runs (100 atoms): 734 to 764 s each on 16 vCPUs (AMD EPYC)."]}